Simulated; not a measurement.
{"formula": "FeNiSb6", "space_group": "C2/m", "property": "Bader charges", "method": {"name": "r²SCAN, with Bader's analysis of the density", "program": "our DFT code", "known_error": "In our tests on over 100 crystals, our DFT code's and VASP's mean charges of an element differed by 0.01 e in the median, and by about 0.3 e at most, in perchlorates, where our DFT code's match a calculation with all the electrons."}, "notes": ["A Bader charge is not an oxidation state: in a salt it's usually smaller, and in an alloy it also counts how the atoms share the space.", "Our own script averages the atoms' charges, and gives any maximum of the density on a bond between two like atoms of a non-metal or metalloid to those atoms.", "Electrons between the atoms, as in an electride, count as an atom's unless the density has a maximum there.", "The values leave out spin–orbit coupling."], "caution": "The crystal's structure or ground state is in some doubt; see the notes after the results.", "structure": {"cell": {"a": 12.836, "b": 9.1, "c": 9.095, "beta": 134.85}, "sites": [["Fe", "4e", 0.25, 0.25, 0], ["Ni", "4f", 0.25, 0.25, 0.5], ["Sb", "4i", 0.1595, 0, 0.5027], ["Sb", "4i", 0.1725, 0, 0.8323], ["Sb", "8j", 0.0038, 0.3416, 0.6689], ["Sb", "8j", 0.1581, 0.1651, 0.1549]], "relaxed_in": "r²SCAN", "starting_structure": "a calculated one from the Materials Project"}, "values": {"mean_charges_e": {"Fe": -0.11, "Ni": -0.28, "Sb": 0.06}, "mean_basin_volumes_Å3": {"Fe": 13.3, "Ni": 14.3, "Sb": 26.6}}, "ground_state": {"method": "r²SCAN", "program": "our DFT code", "energy_above_hull_meV_per_atom": 0, "magnetic_order": "none"}, "notes_on_the_results": {"notes": ["The remaining notes are on the crystal's structure and ground state.", "The ground state's bands, in r²SCAN, touch or overlap only slightly, and that functional can close a real gap."]}, "run_times": {"this_property": ["Our DFT code, r²SCAN single point with Bader charges (16 atoms, 256 k-points): 42 s on 16 vCPUs (AMD EPYC)."]}}